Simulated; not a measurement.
{"fragment": "H", "formula": "H", "covered_by": "Si*, 25 in the cell, or 15.5 a nm²", "face": "Ir(111)", "about": "Part of a network of reactions for the thermal atomic layer deposition of Ir on itself. The slab was cut from the crystal at rev-vdW-DF2's lattice (a = 3.859 Å), and is 11.1 Å thick, with its lowest 67% of atoms held. In rev-vdW-DF2's tests of this slab with Cl, CO and an adatom, a finer k-mesh than the energies' moved an energy of adsorption by up to 0.02 eV (1.0%), a wider cell (where the site was the same) by 0.05 eV (2.3%), and more held layers by 0.06 eV (2.9%), where the percentages are of those energies' mean size.", "method": "Plane-wave PAW DFT in our DFT code. rev-vdW-DF2 made the structures and vibrations, from starts that learned potentials proposed, and r²SCAN+rVV10, optB88-vdW and RPBE are single points on those structures. optB88-vdW is close kin to rev-vdW-DF2, so their agreement shows little. RPBE has no dispersion, so it binds large fragments too weakly, to the slab and to each other. A star marks what is adsorbed. Energies are electronic, with no zero-point energy unless they say so. PET-MAD ran with D3 dispersion. The slab is Ir150, with its lowest 100 atoms held, in a cell of 1.61 nm² by 27.5 Å, with a dipole correction. Its k-mesh is 2×2 shifted for structures and 3×3 shifted for energies, which are extrapolated from a Gaussian smearing of 0.2 eV. Each energy had a search for lower electronic states. rev-vdW-DF2's also tested for a magnet, and the other methods have spin only where it found one. In a bond or a structure the slab's atoms are marked (s) and the layer's (l), and z is from the slab's highest atom under the layer alone. Atoms count as bonded within 1.22 times the sum of their covalent radii plus 0.1 Å, and hollows of different stacking aren't told apart. Wavenumbers are with the slab held still, so by the reduced mass the stretch of a bond to one of its atoms is too low, by up to about half where that atom is much the lighter. The layer is held still too, so the stretch of a heavy atom's bond to one of its light atoms can be several times too low. The layer serves as the surface. Its atoms stay near their places in the lowest arrangement found in which all touch the slab, and none of the slab's moves by over about 1.8 Å. Each energy is taken against that layer alone. Whatever the equation names is added to the whole layer. Whether such a layer would form, or last at a process's temperature, isn't tested here.", "the_layer_alone_in_rev-vdW-DF2": {"copies_by_their_bonds": {"Si to 3 Ir": 25}, "contacts_of_bonding_length_between_copies": {"Si–Si": 75}}, "known_errors": ["Against 9 binding energies of H, O and small molecules on Ru, Rh and Ir, derived from measurements, the mean absolute error was 0.33 eV (29% of the mean size) in rev-vdW-DF2, 0.49 (43%) in r²SCAN+rVV10, 0.33 (29%) in optB88-vdW and 0.29 (25%) in RPBE. In rev-vdW-DF2, all of them were too strong. RPBE's error is mostly that of NH₃ and two alkanes, which it binds too weakly or not at all. In rev-vdW-DF2, 7 differences between them of over 0.2 eV (0.61 on average) were 25% off, and 100% had the right sign. So rev-vdW-DF2 missed our pass mark (0.2 eV and 25%, with differences under 50% off and 85% right in sign). Trends between faces are barely tested. No measured case had a halogen, a precursor or a large ligand, or was on Mo or a compound.", "That check is of clean faces. Among spectators only two values were checked, water's binding among O on Ru and CO's barrier to burning among O on Rh (with 0.44 of a layer, against the measured 0.5), and the mean absolute error was 0.18 eV (20% of the mean size) in rev-vdW-DF2, 0.33 (37%) in r²SCAN+rVV10, 0.18 (21%) in optB88-vdW and 0.27 (30%) in RPBE. These are too few for a pass.", "A lower arrangement may exist. A fragment that is no step's reactant has seldom had such a start.", "Of 161 random states and tops on covered faces, a search twice as long from another seed found one lower by over 0.1 eV for 29 (18%), by 1.12 eV at most, and only a higher one for 25. It found one for 1 of the 2 that had none.", "In 14 random cases with no spin in the narrower cells, VASP's r²SCAN+rVV10 gave the saddles' heights over their two ends within 0.008 eV of this program's on average (1.0% of their mean size), and 0.04 eV at worst."], "search": "The learned potential PET-MAD relaxed 32 starts. Another learned potential relaxed the lowest again, with more starts. DFT relaxed 3 of the proposed structures.", "reaction": "0.5 H2(g) → H*", "its_energy_eV": {"covered": {"rev-vdW-DF2": -0.03, "r²SCAN+rVV10": -0.21, "optB88-vdW": -0.02, "RPBE": 0.1, "range": "0.31 eV, of values near zero (0.19 eV without RPBE)", "signs": "differ, but only by RPBE's"}, "clean": {"rev-vdW-DF2": -0.5, "r²SCAN+rVV10": -0.62, "optB88-vdW": -0.47, "RPBE": -0.37}}, "rise_from_the_clean_face_eV": {"rev-vdW-DF2": 0.47, "r²SCAN+rVV10": 0.41, "optB88-vdW": 0.45, "RPBE": 0.47, "range": "0.06 eV, 13% of their mean size (0.06 eV without RPBE)", "signs": "agree"}, "in_rev-vdW-DF2": {"bonded": "H to 1 Si", "bonded_on_the_clean_face": "H to 1 Ir", "bonds_to_the_slab_Å": {"H1–Si(l)": [1.49]}, "bader_charge_e": -0.58, "work_function_eV": {"the_layer_alone": 5.23, "with_it": 5.16}, "wavenumbers_cm-1": "489 507 2114", "structure_Å": "H1 0.00 0.00 3.29; Si(l) 0.04 -0.02 1.81"}, "notes": ["Some of the clean face's values are from a cell of another width."], "run_times": ["a search for a fragment's layers with the learned potential PET-MAD (179 atoms): 1,794 s on 16 vCPUs (AMD EPYC).", "anneals by molecular dynamics, and relaxations with a learned potential, and not DFT (175 atoms): 100 s on one shared H100.", "relaxations with a learned potential, and not DFT, 2 runs (175 to 176 atoms): 1 to 5 s each on one shared H100.", "rev-vdW-DF2 relaxation of a slab in our DFT code, 6 runs (175 to 176 atoms): 177 to 788 s each on 16 vCPUs (AMD EPYC, Intel Xeon).", "a run of our DFT code that needed more memory, 2 runs (175 to 176 atoms): 336 to 559 s each on 16 vCPUs (AMD EPYC, Intel Xeon).", "rev-vdW-DF2 single point on a slab in our DFT code, with a search for lower electronic states, 2 runs (175 to 176 atoms): 788 to 1,239 s each on 32 vCPUs (AMD EPYC, Intel Xeon).", "a search for a fragment's poses with the learned potential PET-MAD (176 atoms): 184 s on 16 vCPUs (AMD EPYC).", "r²SCAN+rVV10 single point on a slab in our DFT code, with a search for lower electronic states, 2 runs (175 to 176 atoms): 912 to 970 s each on 16 vCPUs (Intel Xeon).", "optB88-vdW single point on a slab in our DFT code, with a search for lower electronic states, 2 runs (175 to 176 atoms): 270 to 288 s each on 16 vCPUs (AMD EPYC, Intel Xeon).", "RPBE single point on a slab in our DFT code, with a search for lower electronic states, 2 runs (175 to 176 atoms): 211 to 324 s each on 16 vCPUs (AMD EPYC, Intel Xeon).", "rev-vdW-DF2 single point on a slab in our DFT code, with a search for lower electronic states (175 atoms): 254 s on 16 vCPUs (Intel Xeon).", "rev-vdW-DF2 force constants of an adsorbate by finite differences in our DFT code (176 atoms): 675 s on 16 vCPUs (Intel Xeon)."]}